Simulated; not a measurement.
{"material": "amorphous SiO₂/largely crystalline HfO₂ with an oxide layer of 75% Lu and 25% W", "family": "dipole layers between amorphous silica and largely crystalline hafnia", "design": {"dopant": "W", "codopant": "Lu", "share": 75}, "added_cations_1e14_per_cm2": {"Lu": 5.44, "W": 1.81}, "method": "Learned potentials made this structure. NEP89 quenched the two films, and PET-MAD relaxed them, and then, with every mass set to 25 u, melted the middle of the stack at 5000 K, held it at 3200 K for 4.5 ps, cooled it to 1400 K in 9 ps and then to 100 K, and relaxed it. r²SCAN at 500 eV (PAW, Γ point, dipole correction) then relaxed it for up to 12 steps, towards 0.12 eV/Å. Atoms tagged 0 stayed where the potentials put them, and those tagged 2 moved as one body. The undoped stacks' and crystalline oxides' values were calculated beforehand in the DFT code, with the same PAW files. A threshold shift is the vacuum step of a blank, which is the same stack with a layer of HfO₂, less this stack's.", "check_against_measurements": "This method missed its check: for six elements, differences between mean shifts were 0.32 V off, where 0.25 was allowed and predicting no change gives 0.44. That supports a large change's direction, and not its size. The other quantities are unchecked. No measured shift was compared for Lu. No measured shift was compared for W.", "limits": "There is no silicon channel, gate metal or fixed charge, and the layer was put at the interface by hand. The potentials have no explicit long-range electrostatics. PET-MAD's energies favour large dipoles more than r²SCAN's do, so it probably exaggerates differences between layers. The slab's free faces can set its gap. The melt's height is fixed by an assumed volume for each oxide, which the added thickness mostly repeats.", "note": "This is one small glass. Its step scatters from glass to glass by 0.6 to 1.2 V, depending on the layer, so only the mean of many is a prediction. A state's shares are as the DFT code divides it among the atoms, and another division would give other shares.", "zero_of_the_shifts": "The blank only adds HfO₂ to HfO₂, which should shift nothing, yet its vacuum step lies 0.26 ± 0.05 V from that of the stack with no layer, for an unknown cause. So the zero of these shifts is unsure by about that much, and those from the blank were mostly more negative than the measured ones. This layer's mean shift is negative from the blank and positive from the stack with no layer, so the calculation doesn't show which way it moves a threshold.", "threshold_shift_of_all_cells_V": {"mean": -0.104, "standard_error": 0.07, "cells": 127, "mean_from_the_stack_with_no_layer": 0.164}, "r2SCAN": {"vacuum_step_hafnia_less_silica_eV": -1.856, "slab_gap_eV": 3.482, "highest_filled_state_shares": {"O": 0.88, "Si": 0.02, "Hf": 0.01, "Lu": 0.09, "W": 0.0}, "lowest_empty_state_shares": {"O": 0.37, "Si": 0.0, "Hf": 0.1, "Lu": 0.01, "W": 0.53}, "threshold_shift_V": -0.089, "largest_force_left_eV_per_angstrom": 0.113, "dopants": {"Lu": {"effective_coordination_number": 4.89, "oxygen_bond_angstrom": 2.179, "share_of_its_oxygens_on_Si": 0.43, "share_of_its_oxygens_on_Hf": 0.57}, "W": {"effective_coordination_number": 4.29, "oxygen_bond_angstrom": 1.818, "share_of_its_oxygens_on_Si": 0.2, "share_of_its_oxygens_on_Hf": 0.5}}, "Si_O_Si_bridges": 39, "oxygens_on_one_Si": 18, "O_O_bonds": 0}, "structure_from_the_learned_potentials": {"cell_angstrom": [10.5, 10.5, 30.0], "elements": "O O O O O Si Si O Si Si Si Si O O O O O O Si O O O Si O Si Si O Si Si O O O O O O Si O O O O Si O O O O Si Si Si O O O Si Si Si O O O O O O O Si O O O Si O O Si Si O O Hf Hf O Hf Hf O Hf O O O O O Hf O O O O Hf O O Hf Hf Hf Hf Hf O Hf O O Hf Hf O O O O O O O O Hf O O Hf O Hf O O O O O Hf O O Hf O O O O O Hf O O O O Hf O Hf O O O Hf O O Lu O O O O W Lu O O O O Lu O W O O Lu Lu O O Lu O", "tags": "11100010101011010011110001001100010111001110101101010011110111000111000021212112221112111112212111112221211122222222222121111112212221112112122211111111111111111111111", "positions_angstrom": [[7.407, 0.678, 9.997], [1.473, 7.65, 10.363], [1.686, 10.191, 11.558], [3.056, 2.138, 5.578], [9.836, 2.84, 7.871], [6.588, 8.017, 8.828], [9.063, 5.878, 15.559], [6.633, 6.939, 7.624], [2.892, 8.218, 9.672], [5.746, 5.693, 7.136], [7.766, 2.909, 13.353], [9.728, 3.36, 6.317], [9.624, 9.875, 10.683], [5.946, 0.292, 14.28], [7.892, 8.933, 8.673], [3.611, 9.576, 13.644], [4.562, 0.267, 6.746], [6.863, 2.815, 7.811], [9.994, 4.942, 12.753], [3.323, 4.343, 13.074], [7.075, 2.093, 12.177], [6.345, 7.476, 10.343], [1.737, 2.535, 6.412], [1.404, 1.349, 7.488], [3.181, 6.99, 6.991], [0.93, 6.061, 10.324], [0.522, 5.616, 8.82], [4.098, 9.515, 7.612], [0.284, 0.438, 11.18], [9.744, 6.998, 16.513], [2.936, 9.624, 8.764], [5.341, 8.984, 8.501], [10.031, 4.957, 6.442], [2.142, 5.144, 10.859], [1.696, 6.51, 6.59], [2.238, 3.917, 11.949], [3.855, 8.233, 10.997], [3.403, 0.87, 17.809], [3.284, 7.019, 8.626], [5.412, 4.876, 8.497], [5.203, 9.403, 14.076], [0.492, 1.546, 10.0], [8.634, 4.091, 12.634], [1.871, 3.975, 7.18], [4.826, 5.567, 14.873], [6.883, 3.196, 6.216], [4.012, 3.217, 20.82], [4.038, 5.714, 13.472], [3.531, 8.483, 6.49], [8.436, 9.469, 16.019], [0.426, 2.668, 5.456], [5.31, 7.632, 11.589], [5.512, 3.273, 8.611], [0.095, 1.511, 8.444], [0.75, 3.895, 12.694], [9.908, 5.727, 14.167], [4.956, 6.174, 12.205], [2.973, 6.867, 13.908], [6.562, 4.777, 6.087], [5.127, 0.504, 11.293], [10.26, 1.203, 12.502], [8.551, 10.187, 9.473], [9.449, 0.382, 8.346], [4.343, 6.039, 6.411], [8.344, 2.953, 5.609], [6.314, 1.467, 10.904], [5.694, 2.762, 10.105], [10.254, 5.961, 11.468], [0.892, 5.282, 7.282], [4.426, 1.811, 6.369], [4.299, 2.592, 7.792], [5.72, 2.302, 5.521], [7.414, 1.864, 24.114], [10.435, 8.857, 15.967], [2.161, 0.721, 24.533], [0.186, 8.27, 20.423], [3.914, 1.871, 24.113], [5.59, 9.529, 20.851], [2.046, 5.186, 18.761], [2.158, 5.974, 24.541], [0.411, 3.124, 22.535], [9.161, 8.414, 24.482], [5.421, 4.119, 20.766], [2.786, 3.417, 17.886], [5.382, 0.33, 19.07], [5.666, 0.72, 24.536], [9.426, 2.006, 20.062], [0.638, 1.018, 18.28], [3.754, 6.278, 19.453], [9.064, 0.416, 18.994], [2.33, 6.024, 17.085], [0.409, 5.649, 22.726], [3.909, 7.124, 24.111], [4.04, 8.044, 20.391], [9.162, 9.782, 23.004], [7.77, 2.939, 20.457], [6.409, 4.815, 15.853], [5.403, 3.921, 17.476], [1.99, 10.043, 18.363], [8.584, 1.536, 17.416], [9.159, 5.972, 24.544], [0.41, 1.867, 24.114], [5.663, 9.785, 23.008], [7.583, 6.843, 18.689], [5.661, 5.976, 24.54], [2.115, 9.162, 20.486], [9.023, 7.134, 20.701], [0.12, 4.439, 18.452], [7.414, 0.399, 22.716], [5.661, 3.162, 24.488], [9.162, 3.159, 24.496], [2.16, 9.788, 23.005], [2.158, 8.415, 24.477], [0.41, 8.375, 22.524], [7.412, 7.121, 24.113], [0.41, 0.402, 22.718], [9.161, 4.531, 23.021], [7.421, 3.122, 22.535], [5.657, 8.417, 24.483], [7.026, 1.225, 19.809], [3.912, 8.376, 22.525], [0.436, 3.154, 15.305], [5.817, 5.6, 19.029], [0.764, 6.538, 19.682], [7.502, 4.355, 19.051], [9.227, 5.59, 19.354], [9.052, 9.666, 20.828], [7.416, 8.371, 22.526], [3.91, 5.648, 22.728], [4.308, 1.83, 20.085], [3.915, 0.402, 22.72], [5.661, 4.536, 23.018], [2.163, 3.162, 24.488], [10.406, 9.176, 18.636], [9.115, 4.488, 20.968], [1.888, 8.932, 16.74], [0.409, 7.123, 24.11], [6.685, 3.49, 14.423], [7.386, 8.301, 20.321], [9.16, 0.716, 24.534], [7.143, 9.478, 18.622], [7.413, 5.648, 22.727], [2.158, 4.535, 23.017], [3.913, 3.124, 22.531], [7.529, 6.466, 15.284], [3.619, 7.235, 16.091], [5.765, 1.283, 17.275], [5.503, 6.453, 17.227], [8.682, 1.962, 14.322], [2.653, 4.072, 20.654], [0.335, 1.703, 14.262], [10.297, 2.755, 17.285], [2.658, 2.545, 11.333], [5.843, 6.987, 20.558], [0.088, 0.471, 15.509], [8.583, 4.52, 16.329], [1.963, 8.427, 12.856], [3.946, 2.563, 15.455], [4.16, 2.476, 17.133], [5.842, 8.531, 12.807], [4.096, 9.138, 18.744], [7.403, 0.837, 15.727], [7.058, 8.031, 16.804], [5.326, 8.572, 15.497], [0.408, 8.546, 14.156], [3.395, 0.881, 12.306], [2.029, 1.456, 13.914]]}, "structure_after_r2SCAN": {"cell_angstrom": [10.5, 10.5, 30.0], "elements": "O O O O O Si Si O Si Si Si Si O O O O O O Si O O O Si O Si Si O Si Si O O O O O O Si O O O O Si O O O O Si Si Si O O O Si Si Si O O O O O O O Si O O O Si O O Si Si O O Hf Hf O Hf Hf O Hf O O O O O Hf O O O O Hf O O Hf Hf Hf Hf Hf O Hf O O Hf Hf O O O O O O O O Hf O O Hf O Hf O O O O O Hf O O Hf O O O O O Hf O O O O Hf O Hf O O O Hf O O Lu O O O O W Lu O O O O Lu O W O O Lu Lu O O Lu O", "tags": "11100010101011010011110001001100010111001110101101010011110111000111000021212112221112111112212111112221211122222222222121111112212221112112122211111111111111111111111", "positions_angstrom": [[7.408, 0.696, 9.943], [1.458, 7.688, 10.333], [1.68, 10.215, 11.481], [3.056, 2.138, 5.578], [9.836, 2.84, 7.871], [6.588, 8.017, 8.828], [9.044, 5.927, 15.432], [6.633, 6.939, 7.624], [2.888, 8.223, 9.656], [5.746, 5.693, 7.136], [7.764, 2.972, 13.27], [9.728, 3.36, 6.317], [9.608, 9.866, 10.671], [5.948, 0.353, 14.157], [7.892, 8.933, 8.673], [3.603, 9.626, 13.575], [4.562, 0.267, 6.746], [6.863, 2.815, 7.811], [9.974, 4.972, 12.667], [3.25, 4.354, 13.063], [7.128, 2.092, 12.118], [6.347, 7.464, 10.332], [1.737, 2.535, 6.412], [1.404, 1.349, 7.488], [3.181, 6.99, 6.991], [0.927, 6.102, 10.301], [0.522, 5.616, 8.82], [4.098, 9.515, 7.612], [0.258, 0.437, 11.151], [9.669, 7.075, 16.399], [2.936, 9.624, 8.764], [5.341, 8.984, 8.501], [10.031, 4.957, 6.442], [2.148, 5.218, 10.86], [1.696, 6.51, 6.59], [2.216, 3.942, 11.888], [3.849, 8.236, 10.974], [3.386, 0.91, 17.573], [3.284, 7.019, 8.626], [5.412, 4.876, 8.497], [5.199, 9.465, 13.981], [0.46, 1.573, 10.003], [8.579, 4.182, 12.546], [1.871, 3.975, 7.18], [4.819, 5.601, 14.782], [6.883, 3.196, 6.216], [3.996, 3.278, 20.623], [3.998, 5.722, 13.405], [3.531, 8.483, 6.49], [8.435, 9.562, 15.87], [0.426, 2.668, 5.456], [5.295, 7.621, 11.557], [5.512, 3.273, 8.611], [0.095, 1.511, 8.444], [0.693, 3.878, 12.572], [9.936, 5.763, 14.078], [4.926, 6.154, 12.138], [2.959, 6.904, 13.821], [6.562, 4.777, 6.087], [5.157, 0.488, 11.252], [10.23, 1.172, 12.481], [8.546, 10.188, 9.459], [9.449, 0.382, 8.346], [4.343, 6.039, 6.411], [8.344, 2.953, 5.609], [6.33, 1.468, 10.868], [5.69, 2.77, 10.106], [10.23, 6.008, 11.41], [0.892, 5.282, 7.282], [4.426, 1.811, 6.369], [4.299, 2.592, 7.792], [5.72, 2.302, 5.521], [7.403, 1.925, 23.912], [10.415, 8.929, 15.886], [2.15, 0.781, 24.331], [0.18, 8.335, 20.214], [3.902, 1.932, 23.911], [5.585, 9.6, 20.666], [2.026, 5.243, 18.585], [2.147, 6.035, 24.339], [0.399, 3.185, 22.333], [9.15, 8.474, 24.281], [5.397, 4.183, 20.576], [2.681, 3.442, 17.688], [5.416, 0.389, 18.873], [5.654, 0.781, 24.335], [9.421, 2.102, 19.883], [0.651, 1.06, 18.21], [3.729, 6.347, 19.287], [9.075, 0.489, 18.837], [2.322, 6.064, 16.91], [0.397, 5.71, 22.524], [3.897, 7.185, 23.909], [4.034, 8.11, 20.206], [9.15, 9.842, 22.802], [7.76, 3.019, 20.254], [6.396, 4.856, 15.741], [5.333, 3.996, 17.358], [2.013, 10.101, 18.209], [8.604, 1.608, 17.272], [9.147, 6.033, 24.342], [0.399, 1.928, 23.912], [5.651, 9.846, 22.806], [7.568, 6.93, 18.534], [5.649, 6.037, 24.338], [2.109, 9.235, 20.301], [9.026, 7.208, 20.521], [0.107, 4.518, 18.288], [7.402, 0.46, 22.514], [5.649, 3.223, 24.286], [9.15, 3.22, 24.294], [2.149, 9.848, 22.803], [2.146, 8.476, 24.275], [0.399, 8.436, 22.322], [7.4, 7.182, 23.911], [0.399, 0.463, 22.516], [9.149, 4.592, 22.82], [7.409, 3.182, 22.333], [5.646, 8.477, 24.281], [7.016, 1.292, 19.659], [3.9, 8.437, 22.323], [0.479, 3.246, 15.188], [5.802, 5.682, 18.867], [0.763, 6.615, 19.491], [7.483, 4.436, 18.858], [9.21, 5.67, 19.165], [9.046, 9.736, 20.634], [7.404, 8.432, 22.325], [3.899, 5.709, 22.526], [4.286, 1.91, 19.847], [3.903, 0.463, 22.519], [5.65, 4.597, 22.816], [2.151, 3.222, 24.286], [10.381, 9.216, 18.415], [9.098, 4.564, 20.774], [1.902, 8.969, 16.606], [0.398, 7.184, 23.908], [6.652, 3.494, 14.34], [7.38, 8.362, 20.137], [9.148, 0.776, 24.332], [7.134, 9.556, 18.44], [7.402, 5.709, 22.525], [2.147, 4.595, 22.815], [3.901, 3.185, 22.329], [7.512, 6.495, 15.113], [3.608, 7.331, 15.983], [5.765, 1.389, 17.12], [5.5, 6.528, 17.086], [8.722, 2.08, 14.25], [2.637, 4.131, 20.463], [0.353, 1.768, 14.186], [10.354, 2.795, 17.168], [2.68, 2.606, 11.226], [5.826, 7.063, 20.39], [0.133, 0.565, 15.472], [8.571, 4.579, 16.213], [1.955, 8.46, 12.78], [3.941, 2.631, 15.298], [4.11, 2.546, 16.98], [5.829, 8.528, 12.764], [4.108, 9.197, 18.559], [7.398, 0.939, 15.599], [7.088, 8.086, 16.633], [5.338, 8.656, 15.409], [0.403, 8.614, 14.083], [3.393, 0.922, 12.201], [2.04, 1.521, 13.802]]}, "run_times": ["melt and quench of 2 cells with the learned potential PET-MAD, 64 runs (167 atoms): 3,317 to 6,830 s each on 4 vCPUs (AMD EPYC).", "r²SCAN relaxation, 128 runs (167 atoms): 148 to 882 s each on 16 vCPUs (AMD EPYC, Intel Xeon).", "HSE06 single point, 4 runs (167 atoms): 535 to 853 s each on 16 vCPUs (AMD EPYC, Intel Xeon)."]}